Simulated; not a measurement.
{"stack_from_the_bottom_up": "Al-terminated CuAl2(110) | Si-terminated CoSi2(111)", "subject": "The electrical resistance and the adhesion of a clean, sharp join of two conductors, as at the floor of a via in a chip's wiring.", "series": ["Sharp joins with Al-terminated CuAl2(110) (what changes is the other conductor, and with it the match of the lattices)", "Sharp joins with Si-terminated CoSi2(111) (what changes is the other conductor, and with it the match of the lattices)"], "method": {"structure": "Plane-wave PAW r²SCAN in our DFT code, at 0 K, with a smooth cutoff centred on 510 eV and no spin–orbit coupling. The slab has 157 atoms and 84 Å², with vacuum beyond it and a dipole correction. Its crystals share one plane lattice, at which each bulk was relaxed along the normal. Each lead's outer planes keep that bulk's spacing, and the upper ones move as one block. The rest was relaxed with 12 k-points in the plane and 0.2 eV of Gaussian smearing, without spin.", "search": "The learned potentials PET-MAD-XS and PET-MAD proposed forms, in 1,485 relaxations and short anneals. Those varied each crystal's translation and twin, and the number of each lead's atoms at its face (by whole formula units), which come from or go to its bulk. The first, independent searches ended 0.06 and 0.08 J/m² over PET-MAD's lowest, and others went on from their forms, so a lower one may well exist. r²SCAN relaxed 8 forms, and a further search followed. It held a compound lead's face at a fixed, higher count of atoms, in 12 separate runs on the same potentials, with 780 relaxations and anneals in all. Added atoms could reach further out by their own volume, but forms whose first layers mixed were set aside. Searches like the first, with that room, went on from its lowest forms for 405 more. r²SCAN relaxed 21 new forms, and the lowest of all that kept both leads' crystals whole is given. The faces, their terminations and orientation, and the repeat were chosen, and not searched. The interfaces were kept sharp, so mixing and reaction weren't tried.", "resistance": "Landauer transmission at zero bias between two semi-infinite perfect crystals, from plane-wave PAW DFT in our DFT code, in r²SCAN, PBEsol and LAK (the meta-GGA of Lebeda, Aschebrock and Kümmel), all on one structure. The junction's potential comes from a slab of 280 atoms, with about 15 Å or more of each crystal, k-points that span 38 Å or more, a Gaussian smearing of 0.1 eV and no search for lower electronic states. Each crystal's potential comes from a bulk run of its own. The plane waves fade out smoothly around 510 eV in r²SCAN, 390 eV in PBEsol and 570 eV in LAK. The conductance per area, G, is averaged over the electrons' energies at 300 K, with the atoms at rest, and is summed over 74 inequivalent k-points in r²SCAN, on a fixed mesh of 12×12. With G₁ and G₂ the perfect crystals' ballistic conductances, the specific resistance is 1/G − (1/G₁ + 1/G₂)/2, a formula that takes the arriving electrons' directions to be randomised. 1 fΩ m² is 10⁻¹⁵ Ω m².", "adhesion": "The work of adhesion parts two materials. A bare lead is left with a perfect, pure face, for which any atoms come from or go to its bulk. Each half keeps the stack's plane lattice, and was shaken and relaxed by r²SCAN, with no search for reconstructions. The energies are single points with 22 k-points and 0.15 eV of smearing, extrapolated to none, each with a search for lower electronic states, which tries other magnetic orders in r²SCAN only. PBEsol and RPBE use r²SCAN's structures, scaled evenly to their own mean volume of the two leads."}, "checks_and_errors": {"resistance": "This method missed its lab check. On sharp joins of 27 pairs of elemental metals, the main method differed from the resistances measured in cold, mostly sputtered multilayers by a factor of 1.8 on average, with 16 too high, and several off by over threefold. A magnet counted by a quarter of the sum of its two spins' resistances. Without the 4 pairs that mix most in those samples the mean factor was 1.6. Where two pairs' measurements differ by over 75%, it ordered them rightly 83% of the time. Through a layer of h-BN it was many orders of magnitude under the one measurement, whose transferred sheet may not have been in clean contact. We found no usable measurement for a conducting liner, a residue or a compound's join. As a second code, SIESTA with TBtrans repeated 88 of our smaller junctions in PBEsol, on the same structures and by the same formula. Of those, 53 had a liner or residue, and 81 were drawn at random. It gave no result on 2 more. It hadn't finished 2 more. Our DFT code's whole resistance differed from SIESTA's by a median 1.9%, and by at most 17%.", "adhesion": "Works of adhesion missed our lab check, on 12 similar pairs, nearly all with Cu. Clean cells at 0 K differed from the measurements, most of which were made hot, by 99% of their size on average (10 too high).", "our_tests_of_these_stacks": "In 12 stacks, longer leads with refined k-points moved the resistance by under 4%, but by 9% through graphene. In eight, denser k-points moved the work by under 1%. Relaxing 4 Å more of each lead moved the work by up to 3%, and the resistance by up to 4% in six joins and by 5, 9 and 21% through three crystalline films. In 12 joins drawn at random, a search of twice the effort from another seed found a form over 0.01 J/m² lower once, by 0.02 J/m². Another orientation can change both values far more. ", "limits": "A real join is often rough, mixed or contaminated. A small repeat has no widely spaced misfit dislocations, and fixes the crystals' orientation and strain."}, "layers_in_r²SCAN": {"lower CuAl2": {"crystal": "θ phase", "surface_cells": 4, "principal_strains_in_the_plane_percent": [1.8, 0.7], "strain_along_the_normal_percent": -1.1}, "upper CoSi2": {"crystal": "fluorite", "surface_cells": 7, "principal_strains_in_the_plane_percent": [-0.7, -1.7], "strain_along_the_normal_percent": 1.0, "least_angle_between_its_closest_rows_and_those_of_the_crystal_below_deg": 9}, "atoms_added_to_the_lower_and_the_upper_lead's_perfect_face": [9, 0]}, "resistance": {"by_method": {"r²SCAN": {"specific_resistance_fOhm_m2": 1.91, "conductance_per_fOhm_m2": 0.3267, "perfect_crystal's_ballistic_conductance_per_fOhm_m2": {"lower CuAl2": 0.908, "upper CoSi2": 0.831}, "percent_of_channels_reflected": {"lower CuAl2": 64.0, "upper CoSi2": 60.7}, "percent_that_must_reflect_for_want_of_a_channel_at_the_same_wavevector_of_this_cell": {"lower CuAl2": 13.0, "upper CoSi2": 5.0}, "change_in_the_resistance_on_every_other_k_point_percent": 1.5}, "PBEsol": {"specific_resistance_fOhm_m2": 1.8, "conductance_per_fOhm_m2": 0.3418, "perfect_crystal's_ballistic_conductance_per_fOhm_m2": {"lower CuAl2": 0.942, "upper CoSi2": 0.84}, "percent_of_channels_reflected": {"lower CuAl2": 63.7, "upper CoSi2": 59.3}, "percent_that_must_reflect_for_want_of_a_channel_at_the_same_wavevector_of_this_cell": {"lower CuAl2": 14.0, "upper CoSi2": 4.0}, "change_in_the_resistance_on_every_other_k_point_percent": 1.7}, "LAK": {"specific_resistance_fOhm_m2": 1.99, "conductance_per_fOhm_m2": 0.3169, "perfect_crystal's_ballistic_conductance_per_fOhm_m2": {"lower CuAl2": 0.892, "upper CoSi2": 0.825}, "percent_of_channels_reflected": {"lower CuAl2": 64.5, "upper CoSi2": 61.6}, "percent_that_must_reflect_for_want_of_a_channel_at_the_same_wavevector_of_this_cell": {"lower CuAl2": 13.0, "upper CoSi2": 6.0}, "change_in_the_resistance_on_every_other_k_point_percent": 2.0}}, "range_across_methods_as_percent_of_their_mean": 10.0, "what_it_adds_to_a_via_of_10_by_10_nm_in_r²SCAN_ohm": 19.1, "specific_resistance_if_the_join_scattered_every_electron_at_random_from_r²SCAN's_leads_fOhm_m2": 1.15}, "adhesion": {"lower CuAl2 | upper CoSi2": {"work_of_adhesion_J_m2": {"r²SCAN": 2.15, "PBEsol": 2.25, "RPBE": 1.62}, "work_functions_of_the_parted_faces_in_r²SCAN_eV": {"lower half": 4.39, "upper half": 5.18}}}, "other_low_forms": [{"r²SCAN_energy_over_the_given_form_J_m2": 0.018, "r²SCAN_specific_resistance_fOhm_m2": 1.97}], "with_copper_for_comparison": {"Cu(111) | Al-terminated CuAl2(110)": {"work_of_adhesion_J_m2": {"r²SCAN": 2.43, "PBEsol": 2.59, "RPBE": 1.79}}, "Cu(111) | Si-terminated CoSi2(111)": {"specific_resistance_fOhm_m2": {"r²SCAN": 1.72, "PBEsol": 1.65, "LAK": 1.78}, "work_of_adhesion_J_m2": {"r²SCAN": 2.65, "PBEsol": 2.8, "RPBE": 1.95}}}, "bonds_and_charges_in_r²SCAN": {"lower CuAl2 | upper CoSi2": {"spacing_of_the_two_first_layers_A": 1.64, "their_ranges_of_heights_A": [0.74, 0.31], "pairs_of_the_two_materials": {"Al-Si": {"shortest_A": 2.55, "within_2.78_A": {"per_nm2": 15.6, "mean_A": 2.63}}, "Al-Co": {"shortest_A": 2.32, "within_3.01_A": {"per_nm2": 8.4, "mean_A": 2.41}}, "Cu-Si": {"shortest_A": 2.43, "within_2.92_A": {"per_nm2": 6.0, "mean_A": 2.52}}, "Cu-Co": {"shortest_A": 2.66, "within_3.14_A": {"per_nm2": 3.6, "mean_A": 2.7}}}, "atoms_at_the_interface": {"lower CuAl2": {"Al": {"atoms": 7, "mean_bader_charge_e": 1.48}, "Cu": {"atoms": 1, "mean_bader_charge_e": -0.51}}, "upper CoSi2": {"Si": {"atoms": 7, "mean_bader_charge_e": -0.06}}}}, "the leads' deeper relaxed planes": {"lower CuAl2": {"Al": {"atoms": 16, "mean_bader_charge_e": 1.02}, "Cu": {"atoms": 8, "mean_bader_charge_e": -2.16}}, "upper CoSi2": {"Si": {"atoms": 21, "mean_bader_charge_e": 0.6}, "Co": {"atoms": 7, "mean_bader_charge_e": -1.22}}}, "net_bader_charge_e_per_nm2": {"lower CuAl2": 7.6, "upper CoSi2": -7.6}}, "notes": ["The given form has 9 atoms added to the lower CuAl2's perfect face. That takes diffusion, so a real interface needn't reach it. ", "The lower CuAl2 is Al-terminated as cut and when bare, but here its first layer is 7 Al + 1 Cu.", "In r²SCAN, PBEsol and LAK: a crystal's potential in the slab strays from its bulk's by over 0.15 eV somewhere, so the slab may be too short.", "The first layer of a lead with added atoms, whose spacing is given, ends at the widest gap in height that begins within 1 Å of its outermost atom."], "structure": {"about": "The relaxed slab. Its first 28 atoms and its next 42 are perfect crystal, which the lower and the upper lead continue.", "cell_A": [[9.7716, 0.0, 0.0], [-4.8858, 8.5497, 0.0], [0.0, 0.0, 36.0]], "atoms_A": [["Al", 2.443, 7.188, 10.699], ["Al", 4.886, 2.913, 10.699], ["Al", -2.443, 7.188, 10.699], ["Al", 0.0, 2.913, 10.699], ["Al", 0.0, 5.828, 9.344], ["Al", 2.443, 1.553, 9.344], ["Al", 4.886, 5.828, 9.344], ["Al", 7.329, 1.553, 9.344], ["Al", 4.886, -0.001, 9.344], ["Al", 2.443, 4.274, 9.344], ["Al", 0.0, -0.001, 9.344], ["Al", -2.443, 4.274, 9.344], ["Al", -2.443, 7.188, 7.989], ["Al", 0.0, 2.913, 7.989], ["Al", 2.443, 7.188, 7.989], ["Al", 4.886, 2.913, 7.989], ["Cu", -1.221, 5.051, 7.244], ["Cu", 1.221, 0.776, 7.244], ["Cu", 3.664, 5.051, 7.244], ["Cu", 6.107, 0.776, 7.244], ["Cu", 1.221, 5.051, 7.244], ["Cu", 3.664, 0.776, 7.244], ["Cu", 6.107, 5.051, 7.244], ["Cu", 8.55, 0.776, 7.244], ["Al", 0.0, 7.188, 6.5], ["Al", 2.443, 2.913, 6.5], ["Al", 4.886, 7.188, 6.5], ["Al", 7.329, 2.913, 6.5], ["Si", 2.271, 5.971, 25.556], ["Si", 5.761, 4.749, 25.556], ["Si", -0.521, 3.528, 25.556], ["Si", 2.969, 2.307, 25.556], ["Si", 6.459, 1.085, 25.556], ["Si", -4.709, 8.414, 25.556], ["Si", -1.219, 7.192, 25.556], ["Co", 2.962, 8.002, 26.352], ["Co", -3.32, 6.781, 26.352], ["Co", 0.17, 5.559, 26.352], ["Co", 3.66, 4.338, 26.352], ["Co", 7.15, 3.116, 26.352], ["Co", 0.868, 1.895, 26.352], ["Co", 4.358, 0.674, 26.352], ["Si", 4.351, 6.369, 27.148], ["Si", -1.931, 5.147, 27.148], ["Si", 1.559, 3.926, 27.148], ["Si", 5.049, 2.705, 27.148], ["Si", 8.539, 1.483, 27.148], ["Si", 2.257, 0.262, 27.148], ["Si", 0.861, 7.59, 27.148], ["Si", 0.168, 5.558, 28.656], ["Si", 3.658, 4.336, 28.656], ["Si", 7.148, 3.115, 28.656], ["Si", 0.866, 1.894, 28.656], ["Si", 4.356, 0.672, 28.656], ["Si", 2.96, 8.001, 28.656], ["Si", -3.322, 6.779, 28.656], ["Co", 0.859, 7.589, 29.452], ["Co", 4.349, 6.368, 29.452], ["Co", -1.933, 5.146, 29.452], ["Co", 1.557, 3.925, 29.452], ["Co", 5.047, 2.703, 29.452], ["Co", 8.537, 1.482, 29.452], ["Co", 2.255, 0.261, 29.452], ["Si", 2.248, 5.956, 30.248], ["Si", 5.738, 4.735, 30.248], ["Si", -0.544, 3.513, 30.248], ["Si", 2.946, 2.292, 30.248], ["Si", 6.436, 1.07, 30.248], ["Si", -4.732, 8.399, 30.248], ["Si", -1.242, 7.177, 30.248], ["Al", -2.402, 7.156, 16.025], ["Al", 1.279, 3.61, 17.714], ["Cu", 8.505, 0.726, 15.546], ["Cu", 4.914, 2.934, 15.42], ["Cu", -1.222, 5.059, 15.545], ["Cu", 6.062, 5.102, 15.806], ["Cu", -0.087, 2.902, 15.753], ["Cu", 3.666, 0.778, 15.879], ["Al", 4.89, 7.139, 14.738], ["Al", 7.333, 2.916, 14.53], ["Al", 0.027, 7.191, 14.77], ["Al", 2.376, 2.824, 14.927], ["Al", 2.462, 5.797, 13.577], ["Al", 4.875, 1.404, 13.542], ["Al", -2.444, 5.856, 13.489], ["Al", 0.029, 1.484, 13.55], ["Al", 2.404, 8.532, 13.501], ["Al", 4.908, 4.441, 13.532], ["Al", 2.436, 0.019, 13.563], ["Al", 0.036, 4.299, 13.539], ["Al", 0.002, 7.202, 12.123], ["Al", 2.427, 2.916, 12.218], ["Al", 4.895, 7.174, 12.086], ["Al", 7.333, 2.916, 11.966], ["Cu", 1.224, 5.059, 11.46], ["Cu", 3.653, 0.794, 11.464], ["Cu", 6.108, 5.055, 11.412], ["Cu", 8.556, 0.752, 11.433], ["Cu", 3.654, 5.027, 11.463], ["Cu", 6.102, 0.776, 11.416], ["Cu", -1.203, 5.063, 11.42], ["Cu", 1.216, 0.785, 11.45], ["Si", -3.267, 6.836, 19.489], ["Si", 0.098, 5.546, 19.433], ["Si", 3.733, 4.27, 19.296], ["Si", 7.178, 3.086, 19.324], ["Si", 0.934, 1.918, 19.603], ["Si", 4.357, 0.661, 19.555], ["Si", 3.024, 8.089, 19.407], ["Co", 2.295, 0.284, 20.277], ["Co", 0.916, 7.56, 19.958], ["Co", 4.337, 6.371, 19.967], ["Co", -1.947, 5.148, 20.164], ["Co", 1.601, 4.017, 20.056], ["Co", 5.078, 2.683, 20.106], ["Co", 8.591, 1.497, 20.145], ["Si", -1.191, 7.169, 20.994], ["Si", 2.293, 5.987, 20.992], ["Si", 5.728, 4.73, 20.922], ["Si", -0.531, 3.54, 20.972], ["Si", 2.987, 2.364, 20.994], ["Si", 6.486, 1.075, 20.934], ["Si", -4.719, 8.377, 20.992], ["Si", 4.377, 6.369, 22.411], ["Si", -1.914, 5.153, 22.482], ["Si", 1.581, 3.956, 22.447], ["Si", 5.076, 2.719, 22.454], ["Si", 8.565, 1.49, 22.475], ["Si", 2.284, 0.277, 22.548], ["Si", 0.895, 7.604, 22.415], ["Co", -4.718, 8.386, 23.248], ["Co", -1.188, 7.186, 23.247], ["Co", 2.28, 5.986, 23.231], ["Co", 5.751, 4.752, 23.217], ["Co", -0.509, 3.523, 23.239], ["Co", 2.967, 2.333, 23.251], ["Co", 6.454, 1.076, 23.213], ["Si", -3.306, 6.77, 24.055], ["Si", 0.185, 5.552, 24.062], ["Si", 3.661, 4.355, 24.062], ["Si", 7.146, 3.115, 24.045], ["Si", 0.864, 1.883, 24.059], ["Si", 4.361, 0.686, 24.059], ["Si", 2.955, 8.007, 24.066], ["Al", 3.681, 4.755, 16.489], ["Cu", 1.3, 5.063, 15.718], ["Cu", 7.252, 2.989, 16.9], ["Al", 2.283, 0.431, 17.956], ["Al", -0.794, 1.456, 17.791], ["Cu", 1.154, 0.679, 15.783], ["Al", 4.962, 2.429, 17.748], ["Cu", 6.102, 0.794, 15.799], ["Al", 4.863, 7.033, 17.539], ["Al", -1.974, 5.215, 17.849], ["Al", 2.457, 7.22, 16.072], ["Al", 0.166, 7.647, 17.572], ["Cu", 2.271, 5.996, 18.282]]}, "run_times": ["r²SCAN relaxation of a bulk crystal, in our DFT code (6 atoms): 16 s on 16 vCPUs (AMD EPYC).", "r²SCAN relaxation of a bulk crystal, in our DFT code (3 atoms): 5 s on 8 vCPUs (AMD EPYC).", "r²SCAN relaxation of the bulk crystals on their common plane lattice, in our DFT code (3 atoms): 84 s on 16 vCPUs (AMD EPYC).", "search for the stack's forms with the learned potentials PET-MAD-XS and PET-MAD, 8 runs (148 to 157 atoms): 797 to 1,989 s each on 16 vCPUs (AMD EPYC, Intel Xeon).", "r²SCAN relaxation of the stack, in our DFT code, 27 runs (145 to 163 atoms): 15 to 40 s each on one H100.", "r²SCAN single point of a strained bulk crystal, in our DFT code, 2 runs (3 to 6 atoms): 51 to 55 s each on 16 vCPUs (AMD EPYC).", "search at one count of a lead's atoms with the learned potentials PET-MAD-XS and PET-MAD, 12 runs (148 to 163 atoms): 169 to 1,385 s each on 16 vCPUs (AMD EPYC, Intel Xeon).", "r²SCAN single point, in our DFT code, 4 runs (151 to 157 atoms): 58 to 69 s each on one H100.", "r²SCAN relaxation of one of the parted halves, in our DFT code (64 atoms): 78 s on 16 vCPUs (AMD EPYC).", "r²SCAN single point, in our DFT code, 2 runs (64 to 84 atoms): 544 to 639 s each on 16 vCPUs (AMD EPYC).", "PBEsol relaxation of a bulk crystal, in our DFT code (6 atoms): 12 s on 16 vCPUs (AMD EPYC).", "PBEsol relaxation of a bulk crystal, in our DFT code (3 atoms): 8 s on 8 vCPUs (AMD EPYC).", "PBEsol single point, in our DFT code, 2 runs (64 to 84 atoms): 263 to 280 s each on 16 vCPUs (AMD EPYC, Intel Xeon).", "RPBE relaxation of a bulk crystal, in our DFT code (6 atoms): 21 s on 16 vCPUs (AMD EPYC).", "RPBE relaxation of a bulk crystal, in our DFT code (3 atoms): 11 s on 8 vCPUs (AMD EPYC).", "RPBE single point, in our DFT code, 2 runs (64 to 84 atoms): 172 to 260 s each on 16 vCPUs (AMD EPYC).", "r²SCAN relaxation of one of the parted halves, in our DFT code (84 atoms): 16 s on one H100.", "PBEsol single point, in our DFT code, 2 runs (151 to 157 atoms): 29 to 32 s each on one H100.", "RPBE single point, in our DFT code, 2 runs (151 to 157 atoms): 33 to 45 s each on one H100.", "PBEsol single point of a strained bulk crystal, in our DFT code (6 atoms): 39 s on 16 vCPUs (Intel Xeon 6975P-C).", "RPBE single point of a strained bulk crystal, in our DFT code (6 atoms): 45 s on 16 vCPUs (AMD EPYC 9755).", "r²SCAN transmission in our DFT code, 3 runs (274 to 280 atoms): 106 to 115 s each on one H100.", "PBEsol transmission in our DFT code, 2 runs (274 to 280 atoms): 79 to 105 s each on one H100.", "LAK transmission in our DFT code, 2 runs (274 to 280 atoms): 125 to 134 s each on one H100."]}